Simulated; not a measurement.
{"step": "SiH3OC(CH3)(CHC(CH3)(O))* → SiH2OC(CH3)(CHC(CH3)(O))* + H*", "face": "Rh(111)", "about": "Part of a network of reactions for the thermal atomic layer deposition of Rh on itself. The slab was cut from the crystal at rev-vdW-DF2's lattice (a = 3.811 Å), and is 6.6 Å thick, with its lowest 50% of atoms held. In rev-vdW-DF2's tests of this slab with Cl, CO and an adatom, a finer k-mesh than the energies' moved an energy of adsorption by up to 0.01 eV (0.6%), a wider cell (where the site was the same) by 0.04 eV (2.1%), and more held layers by 0.06 eV (3.0%), where the percentages are of those energies' mean size. The clean slab has no moment in rev-vdW-DF2, but r²SCAN+rVV10 has a magnetic state that is 3 meV an atom lower, which isn't used.", "method": "Plane-wave PAW DFT in our DFT code. rev-vdW-DF2 made the structures and vibrations, from starts that learned potentials proposed, and r²SCAN+rVV10, optB88-vdW and RPBE are single points on those structures. optB88-vdW is close kin to rev-vdW-DF2, so their agreement shows little, and RPBE has no dispersion, so it binds large fragments too weakly. A star marks what is adsorbed. Each fragment is alone in its cell on a clean face, where a film that grows is crowded and rough. Energies are electronic, with no zero-point energy unless they say so. The slab is Rh64, with its lowest 32 atoms held, in a cell of 1.01 nm² by 27.5 Å, with a dipole correction. Its k-mesh is 2×2 shifted for structures and 3×3 shifted for energies, which are extrapolated from a Gaussian smearing of 0.2 eV. Each energy had a search for lower electronic states. rev-vdW-DF2's also tested for a magnet, and the other methods have spin only where it found one. Wavenumbers are with the slab held still, so by the reduced mass the stretch of a bond to one of its atoms is too low, by up to about half where that atom is much the lighter. Reactants and products are each at their lowest found, and apart, from runs that aren't among those timed here. For a metal complex that any cycle doses, a whole silane, H2, O2, O3 and N2O, that is only among the forms in which it lands from the gas. Free molecules and solids were relaxed in rev-vdW-DF2 too, in cells and meshes of their own, and each method has one cutoff for them and the slab. Atoms count as bonded within 1.22 times the sum of their covalent radii plus 0.1 Å, and hollows of different stacking aren't told apart.", "search": "The learned potential PET-MAD began 18 scans and 40 guesses with the bonds half made, and refined the lowest. Another learned potential climbed from 32 copies of the lowest tops. A second search began from a low pose of SiH3OC(CH3)(CHC(CH3)(O))* that DFT had relaxed, and DFT also tried pulling that apart. DFT tried 2 of the lowest paths, and a lower one may exist. Moves between sites and conformers are taken to be faster than the step. One calculator jumped between all these structures, which is the likely cause of any warning on its trajectory's energy.", "known_errors": ["Against 15 barriers of small molecules on Ru, Rh, Ir and NiAl, derived from measurements (three are those of functionals that match molecular beams, one of them RPBE), the mean absolute error was 0.41 eV (46% of the mean size) in rev-vdW-DF2, 0.50 (55%) in r²SCAN+rVV10, 0.35 (39%) in optB88-vdW and 0.16 (18%) in RPBE. On average rev-vdW-DF2 put the 7 from the gas 0.56 eV (77%) too low, the 5 splittings on the surface 0.29 eV (31%) too low and the 3 recombinations 0.28 eV (22%) too high. In rev-vdW-DF2, 29 differences between them of over 0.2 eV (0.87 on average) were 58% off, and 86% had the right sign. So rev-vdW-DF2 missed our pass mark (0.2 eV and 25%, with differences under 50% off and 85% right in sign). RPBE met it. Trends between faces are barely tested. No measured case had a halogen, a precursor or a large ligand, or was on Mo or a silicide.", "A random 162 steps were searched again on PET-MAD alone, about three times as hard and from another seed. In rev-vdW-DF2 its top was over 0.1 eV lower (about 14% of a typical barrier) in 24, and that much higher in 11. Only 10 of the lower ones were converged saddles that lead to the products, and those were at most 0.5 eV lower.", "As a test of the program alone, VASP made r²SCAN+rVV10 single points on the same structures for 1099 steps of smaller fragments without spin. Its barriers differed from our DFT code's by a mean 0.004 eV (0.6% of their mean size), and by at most 0.03."], "outcome": "On the lowest proposed path DFT couldn't converge this step's saddle, so the barrier is only an estimate, which may be too high or too low. The top is no stationary point: DFT relaxed it with its reacting coordinates held where PET-MAD's path was highest, and with springs on any other bond within the adsorbate that was about to part. Its distances from the slab were held too, as a first relaxation slid away from that point or was otherwise unsound. ", "in_rev-vdW-DF2": {"apart": {"SiH3OC(CH3)(CHC(CH3)(O))*": "C to 1 Rh (×2); O to 1 Rh (×2); C to 2 Rh", "H*": "H to 3 Rh"}, "at_the_top": {"bonds_to_the_slab_Å": {"O6–Rh(s)": [2.08]}, "own_bonds_Å": {"C1–C5": 1.49, "C5–O6": 1.26, "C5–C7": 1.43, "C7–C9": 1.37, "C9–C10": 1.48, "C9–O14": 1.35, "O14–Si15": 1.69, "Si15–H16": 1.49, "Si15–H17": 1.48, "Si15–H18": 1.48}, "bader_charge_e": -0.0, "bader_charges_e": {"C1": -0.02, "C5": 0.82, "O6": -1.09, "C7": -0.03, "C9": 0.56, "C10": 0.01, "O14": -1.35, "Si15": 2.8}, "work_function_eV": {"clean": 5.43, "with_it": 3.83}, "d_band_centre_of_the_bonded_atoms_when_clean_eV": -1.77, "largest_move_of_a_slab_atom_Å": 0.1, "wavenumbers_cm-1": "15 24 36 53 62 84 99 109 113 139 157 199 205 277 357 414 475 513 563 599 680 704 738 783 878 914 924 938 965 976 990 996 1006 1185 1272 1313 1318 1362 1375 1385 1404 1409 1478 1565 2169 2217 2243 2771 2779 2924 2981 3017 3054 3076"}}, "notes": ["SiH2OC(CH3)(CHC(CH3)(O))* has no energy, as it relaxed to cyclo[C(CH3)CHC(CH3)OSiO]* + 2 H*.", "SiH3OC(CH3)(CHC(CH3)(O))* is taken as it lands from the gas, with no full bond from its Si to the slab. A form with one may be much lower, and may be the one in which it lands on another face.", "Past the top further bonds part, to give SiHOC(CH3)(CHC(CH3)(O))* + 2 H*, so the path doesn't end at the equation's products, and any backward rate follows only from detailed balance.", "In RPBE the reactant lies above the free molecule at this structure, so that method's rates here mean little."], "doubts": ["Some of these results are doubtful; see the notes after them."], "notes_on_the_results": {"doubts": ["On PET-MAD the molecule broke as it landed in 56 of 64 tries, so it probably also has a faster way to split than this one."]}, "run_times": ["a search for a fragment's poses with the learned potential PET-MAD (82 atoms): 510 s on 16 vCPUs (AMD EPYC).", "a search for a step's saddles with the learned potential PET-MAD, 2 runs (82 atoms): 811 to 2,147 s each on 16 vCPUs (AMD EPYC).", "rev-vdW-DF2 search for a saddle and its ends in our DFT code, with the learned potential PET-MAD choosing the steps, 3 runs (82 atoms): 134 to 1,826 s each on 16 vCPUs (AMD EPYC).", "rev-vdW-DF2 relaxation of a slab in our DFT code (64 atoms): 27 s on 16 vCPUs (AMD EPYC).", "rev-vdW-DF2 single point on a slab in our DFT code, with a search for lower electronic states, 3 runs (64 to 82 atoms): 22 to 330 s each on 16 vCPUs (AMD EPYC).", "r²SCAN+rVV10 single point on a slab in our DFT code, with a search for lower electronic states, 2 runs (64 to 82 atoms): 122 to 329 s each on 16 vCPUs (AMD EPYC, Intel Xeon).", "optB88-vdW single point on a slab in our DFT code, with a search for lower electronic states, 2 runs (64 to 82 atoms): 34 to 85 s each on 16 vCPUs (AMD EPYC, Intel Xeon).", "RPBE single point on a slab in our DFT code, with a search for lower electronic states, 2 runs (64 to 82 atoms): 29 to 59 s each on 16 vCPUs (AMD EPYC).", "searches for saddles and their ends with a learned potential, and not DFT (82 atoms): 40 s on one shared H100.", "rev-vdW-DF2 relaxation of a held top in our DFT code, with the learned potential PET-MAD choosing the steps (82 atoms): 129 s on 16 vCPUs (Intel Xeon).", "rev-vdW-DF2 force constants of an adsorbate by finite differences in our DFT code, 3 runs (82 atoms): 727 to 834 s each on 16 vCPUs (AMD EPYC, Intel Xeon)."]}